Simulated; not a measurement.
{"material": "amorphous Si₈₇Mg₁₃ oxide", "nominal_atomic_percent": {"Mg": 4.53, "O": 65.16, "Si": 30.31}, "how_its_cells_were_made": "The learned potential PET-MAD-S 1.6 cooled 6 melts of about 100 atoms (starting temperature 4300 to 4500 K) at 94 to 99 K/ps, with its pressure corrected to DFT's, to 45% of their starting temperature, and then to 300 K in a few ps. VASP, in r²SCAN+rVV10 without spin, then relaxed each glass's atoms and volume at 0 K. Springs kept the hot anions from pairing. So fast a quench leaves more disorder than a real glass has, and the composition may really crystallise or unmix.", "cell": "Number 4 of 6. One cell's values scatter about the glass's.", "atoms_in_the_cell": {"Mg": 4, "O": 64, "Si": 30}, "structure": {"method": "A learned potential's quench, last relaxed in r²SCAN+rVV10 by our DFT code.", "cubic_cell_side_angstrom": 11.474, "positions_angstrom": {"Mg": [[3.65, 6.2, 1.51], [4.5, 7.73, 4.5], [2.44, 7.47, 10.65], [10.75, 8.29, 0.67]], "O": [[8.41, 8.46, 2.68], [6.32, 6.9, 0.2], [6.86, 11.06, 5.94], [7.6, 10.26, 9.63], [7.24, 2.25, 10.45], [5.67, 4.17, 4.38], [10.86, 5.42, 0.24], [7.08, 4.39, 0.34], [10.11, 5.83, 6.6], [10.04, 9.39, 9.49], [0.54, 0.71, 10.55], [1.57, 0.26, 2.27], [2.09, 10.28, 0.15], [5.53, 2.6, 2.3], [0.49, 7.16, 1.99], [4.07, 5.04, 7.92], [6.17, 7.29, 3.72], [8.66, 6.78, 4.66], [7.22, 8.67, 6.74], [1.23, 2.49, 3.6], [3.08, 6.99, 3.16], [6.25, 0.27, 3.41], [2.96, 0.43, 9.66], [0.87, 4.74, 2.47], [2.09, 5.84, 0.38], [8.76, 0.16, 4.16], [3.4, 6.78, 6.13], [4.55, 2.23, 11.01], [0.84, 2.46, 1.01], [8.73, 8.69, 0.08], [11.23, 9.95, 1.35], [3.96, 7.85, 0.52], [8.05, 1.78, 2.23], [5.45, 10.13, 7.89], [11.04, 5.5, 9.08], [6.21, 4.33, 9.31], [8.16, 4.33, 5.42], [8.61, 10.83, 1.63], [7.61, 6.12, 7.1], [6.37, 9.28, 1.17], [1.86, 9.23, 2.74], [11.02, 3.16, 10.33], [5.37, 9.1, 10.27], [2.94, 7.29, 8.84], [7.13, 2.03, 5.07], [1.13, 7.31, 4.69], [7.88, 7.72, 9.14], [2.0, 4.76, 4.87], [0.47, 7.95, 10.6], [5.43, 7.23, 7.94], [6.02, 3.53, 6.86], [7.87, 5.99, 2.24], [8.84, 4.47, 10.01], [4.88, 9.3, 5.45], [10.58, 1.16, 2.52], [3.37, 3.96, 2.86], [11.36, 7.85, 7.95], [4.23, 2.56, 8.51], [1.12, 10.01, 9.14], [2.13, 2.82, 10.2], [5.3, 5.21, 1.95], [5.61, 0.31, 9.76], [1.16, 5.83, 6.99], [6.17, 0.61, 0.8]], "Si": [[7.97, 9.38, 1.43], [6.49, 1.32, 2.2], [11.25, 6.26, 7.67], [1.62, 7.7, 3.17], [1.69, 11.07, 10.24], [7.37, 3.87, 10.33], [8.66, 5.78, 5.92], [5.94, 1.39, 10.89], [5.99, 10.3, 9.37], [1.27, 10.28, 1.61], [5.13, 3.87, 8.16], [6.75, 3.53, 5.45], [6.71, 5.68, 1.18], [3.46, 1.98, 9.81], [6.01, 9.76, 6.41], [1.92, 6.19, 5.63], [8.55, 9.0, 9.9], [9.1, 0.58, 2.62], [4.99, 3.94, 2.95], [7.25, 0.47, 4.7], [0.66, 1.57, 2.37], [10.43, 4.65, 10.29], [3.92, 6.65, 7.78], [7.02, 7.45, 7.76], [0.76, 2.28, 10.89], [0.71, 5.7, 1.18], [7.7, 7.16, 3.41], [5.46, 8.32, 0.2], [1.86, 3.97, 3.48], [0.06, 8.78, 9.27]]}}, "density": {"method": "The volume that VASP's r²SCAN+rVV10 gave after the learned potential's quench.", "known_error": "It was 4% from the measured density (root mean square) in 45 oxide glasses and dense films.", "caution": "Some of these results are doubtful; see the notes after them.", "g_per_cm3": 2.16, "notes_on_the_results": {"caution": ["In this cell, 11% of the volume lies over 2.2 Å from any atom, where another cell of this glass has 4%. Such holes can put the density, the conductivity and the dielectric constants far under a dense film's."]}}, "thermal_conductivity": {"method": "Calculated by the harmonic theory of Allen and Feldman, in r²SCAN+rVV10 without spin, by our plane-wave PAW DFT code. That relaxed the cell's atoms again at its volume, to 0.003 eV/Å, and found its force constants by perturbation theory, at 500 eV and Γ. They were interpolated to 4×4×4 wavevectors, with the long-ranged forces of the Born charges. A mode's diffusivity sums its couplings to the others by the heat flux, and we gave that sum's delta function a Gaussian's standard deviation of 1.5 meV, which is four spacings of the lower half of the modes. The modes have Bose–Einstein statistics, and the structure is frozen at every temperature. Anharmonicity, the long free paths of sound waves, any electrons' heat and a film's interfaces are left out.", "known_error": "It usually reads low, and it failed its check on films. For about 55 bulk oxide glasses at room temperature, it gave a median 0.8 of the measured value, and 0.65 to 1.1 for eight in ten. About a quarter of those were measured as diffusivities, which we multiplied by our own heat capacities. For 19 oxide and nitride films the median was 0.8 too, but that range was 0.5 to 1.6, and it predicted the changes between one laboratory's films no better than assuming none. In–Zn and In–Ga–Zn oxides read 0.45 to 0.75, and no oxide of Hf or Zr could be checked. Other temperatures are nearly unchecked, and the cold values can be much lower still, as Si₃N₄'s was at 100 K.", "at_300_k_w_per_m_k": 0.882, "along_x_y_and_z_at_300_k_w_per_m_k": [0.849, 0.894, 0.904], "by_temperature_w_per_m_k": {"100 K": 0.432, "150 K": 0.607, "200 K": 0.728, "250 K": 0.816, "300 K": 0.882, "400 K": 0.972, "500 K": 1.03, "600 K": 1.07}}, "dielectric_response": {"method": "Perturbation theory in r²SCAN+rVV10 by our DFT code, on a shifted 2×2×2 mesh, with the ions' part from the harmonic modes at Γ. One soft mode can dominate that part in a cell.", "known_error": "These weren't themselves checked against measurements. In 356 oxide cells both constants were a median 2% above those of a method in VASP, whose static constant erred by about 25% against measured oxides. That one was 1.6 to 1.8 times too high for five of nine films with much La or Zr, and only 0.4 to 0.6 of the four highest measured constants, those of Nb₂O₅, SrTa₂O₆, LaLuO₃ and a bismuth borate.", "electronic_dielectric_constant": 2.12, "static_dielectric_constant": 3.98, "mean_born_charges_e": {"Mg": 1.93, "O": -1.6, "Si": 3.17}}, "run_times": ["r²SCAN+rVV10 relaxation, perturbation theory with a field and Allen–Feldman sums in our DFT code (98 atoms): 669 s on 16 vCPUs (AMD EPYC)."]}